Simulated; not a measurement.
{"formula": "NdMnGeH", "space_group": "P4/nmm", "property": "electric field gradients and quadrupole couplings", "method": {"name": "r²SCAN", "program": "our DFT code", "known_error": "These runs use our DFT code's usual PAW data, as the ground state did."}, "notes": ["The gradients are for atoms at rest. Vzz is the tensor's principal value of largest size. A coupling is the size of eQVzz/h, for the isotope's tabulated quadrupole moment Q (Stone, IAEA, INDC(NDS)-0833, 2021).", "The gradients are those of the magnetic state, whose order, uneven filling of the orbitals or slight distortion can give a site a gradient or an asymmetry that the structure's symmetry forbids. Where it makes a site's atoms differ, the largest is given. An NQR line leaves out the hyperfine field of that order, which would split it.", "In our tests on five metals of lanthanides with 4f in the core, each relaxed in both codes, our DFT code's and VASP's gradients at atoms other than the lanthanide and Pt differed by up to a quarter, and small ones and their asymmetries by more.", "Our tests had no ²H.", "Any hyperfine field from the 4f moments of Nd is left out.", "The remaining notes are on the crystal's structure and ground state.", "Nd is calculated as trivalent, with its 4f electrons held in the core, so their moment and levels are left out. Its PAW file is pslibrary's, regenerated with an added f projector that was set by agreement with VASP.", "r²SCAN can give a metal moments that are too large, or that the real one lacks, and can choose the wrong order."], "caution": "Some of these results are doubtful; see the notes after them.", "structure": {"origin_choice": 2, "cell": {"a": 4.101, "c": 7.944}, "sites": [["Nd", "2c", 0.25, 0.25, 0.3443], ["Mn", "2a", 0.75, 0.25, 0], ["Ge", "2c", 0.25, 0.25, 0.8065], ["H", "2b", 0.75, 0.25, 0.5]], "relaxed_in": "r²SCAN", "starting_structure": "a calculated one from the Open Quantum Materials Database"}, "values": {"sites": {"Nd": {"Vzz_1e21_V_per_m2": null}, "Mn": {"Vzz_1e21_V_per_m2": 1.03, "asymmetry": 0.0, "Vzz_axis": "along c", "isotope": "55Mn", "quadrupole_coupling_size_MHz": 8.24, "highest_NQR_line_MHz": 2.47}, "Ge": {"Vzz_1e21_V_per_m2": 4.76, "asymmetry": 0.0, "isotope": "73Ge", "quadrupole_coupling_size_MHz": 22.6, "highest_NQR_line_MHz": 3.76}, "H": {"Vzz_1e21_V_per_m2": -0.1, "asymmetry": 0.0, "isotope": "2H", "quadrupole_coupling_size_MHz": 0.0072, "highest_NQR_line_MHz": 0.0054}}}, "ground_state": {"method": "r²SCAN", "program": "our DFT code", "energy_above_hull_meV_per_atom": 0, "magnetic_order_without_4f_moments": "antiferromagnetic"}, "notes_on_the_results": {"notes": ["In 10²¹ V/m², Vzz comes out as +3.61 (asymmetry 0.00) at Nd. That isn't given as a value, since the 4f electrons are frozen as a round shell, which leaves out their own gradient.", "By Löwdin's projections in our DFT code, Mn's d orbitals hold 5.55 electrons, and dxy + dx²−y² − (dxz + dyz)/2 − dz² is 0.00, with z along the axis of Vzz. These counts move charge from anions to cations, so they compare only between sites with like neighbours, and to about 0.03 electron. A positive imbalance makes Vzz more positive, but uneven p orbitals, which aren't counted, often outweigh it.", "At Ge and H, a coarser mesh of k-points may change the gradient by up to a quarter, or by 0.04 × 10²¹ V/m² where it is small.", "The remaining notes are on the crystal's structure and ground state.", "The ground state's bands, in r²SCAN, touch or overlap only slightly, and that functional can close a real gap."]}, "run_times": {"this_property": ["Our DFT code, r²SCAN single point with electric field gradients (8 atoms, 2,800 k-points, spin-polarised): 7.7 min on 4 vCPUs (Intel Xeon).", "Our DFT code, r²SCAN single point with electric field gradients on a coarser k-mesh as a check (8 atoms, 1,352 k-points, spin-polarised): 2.0 min on 4 vCPUs (Intel Xeon).", "Our DFT code, r²SCAN single point (8 atoms, 294 k-points, spin-polarised): 29 s on 4 vCPUs (AMD EPYC).", "Together these used 41 vCPU-minutes."]}}